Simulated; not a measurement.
{"step": "Ti(NH3)F4* → Ti(NH2)F4* + H*", "face": "TiN(100)", "about": "Part of a network of reactions for the thermal atomic layer deposition of TiN on itself. The slab was cut from the crystal at rev-vdW-DF2's lattice (a = 4.230 Å), and is 6.4 Å thick, with its lowest 50% of atoms held and N and Ti outermost. In rev-vdW-DF2 it had the lowest surface energy of 6 endings with the film's own formula, of 6 low-index faces that aren't polar, each in its smallest cell. In rev-vdW-DF2's tests of this slab with Cl, CO and an adatom, a finer k-mesh than the energies' moved an energy of adsorption by up to 0.03 eV (1.4%), a wider cell (where the site was the same) by 0.010 eV (0.5%), and more held layers by 0.12 eV (6.2%), where the percentages are of those energies' mean size. Its low work function can bring the program's warning of density in the vacuum, but 7.5 Å more vacuum moved the energies of NH₃, NH₂ and Br by under 0.001 eV (0.1% of their binding). Vibrations are taken on a rigid slab, so by the reduced mass the stretch of a bond to one of its N, other than H's, can be a quarter or more too low.", "method": "Plane-wave PAW DFT in our DFT code. rev-vdW-DF2 made the structures and vibrations, from starts that learned potentials proposed, and r²SCAN+rVV10, optB88-vdW and RPBE are single points on those structures. optB88-vdW is close kin to rev-vdW-DF2, so their agreement shows little, and RPBE has no dispersion, so it binds large fragments too weakly. A star marks what is adsorbed. Each fragment is alone in its cell on a clean face, where a film that grows is crowded and rough. Energies are electronic, with no zero-point energy unless they say so. The slab is Ti48N48, with its lowest 48 atoms held, in a cell of 1.07 nm² by 22.5 Å, with a dipole correction. Its k-mesh is 2×2 shifted for structures and 3×3 for energies, which are extrapolated from a Gaussian smearing of 0.2 eV. Each energy had a search for lower electronic states. rev-vdW-DF2's also tested for a magnet, and the other methods have spin only where it found one. Wavenumbers are with the slab held still, so by the reduced mass the stretch of a bond to one of its atoms is too low, by up to about half where that atom is much the lighter. Reactants and products are each at their lowest found, and apart, from runs that aren't among those timed here. Atoms count as bonded within 1.22 times the sum of their covalent radii plus 0.1 Å, and hollows of different stacking aren't told apart.", "search": "The learned potential PET-MAD began 18 scans and 40 guesses with the bonds half made, and refined the lowest, which it also tried at 24 other places. Another learned potential climbed from 32 copies of the lowest tops. DFT tried 2 of the lowest paths, and a lower one may exist. Moves between sites and conformers are taken to be faster than the step. One calculator jumped between all these structures, which is the likely cause of any warning on its trajectory's energy.", "known_errors": ["Against 15 barriers of small molecules on Ru, Rh, Ir and NiAl, derived from measurements (three are those of functionals that match molecular beams, one of them RPBE), the mean absolute error was 0.41 eV (46% of the mean size) in rev-vdW-DF2, 0.50 (55%) in r²SCAN+rVV10, 0.35 (39%) in optB88-vdW and 0.16 (18%) in RPBE. On average rev-vdW-DF2 put the 7 from the gas 0.56 eV (77%) too low, the 5 splittings on the surface 0.29 eV (31%) too low and the 3 recombinations 0.28 eV (22%) too high. In rev-vdW-DF2, 29 differences between them of over 0.2 eV (0.87 on average) were 58% off, and 86% had the right sign. So rev-vdW-DF2 missed our pass mark (0.2 eV and 25%, with differences under 50% off and 85% right in sign). RPBE met it. Trends between faces are barely tested. No measured case had a halogen, a precursor or a large ligand, or was on Mo or a silicide.", "In all 26 whole reactions that were checked against tabulated enthalpies (of metal halides, carbonyls and RuO₄), all four methods put the way from the gaseous precursor to the film too far uphill, by a mean 1.6 to 1.9 eV a molecule (47% to 57% of the mean size). Their spread doesn't show this error, and how it's shared among the steps is unknown.", "A random 162 steps were searched again on PET-MAD alone, about three times as hard and from another seed. In rev-vdW-DF2 its top was over 0.1 eV lower (about 14% of a typical barrier) in 24, and that much higher in 11. Only 10 of the lower ones were converged saddles that lead to the products, and those were at most 0.5 eV lower.", "As a test of the program alone, VASP made r²SCAN+rVV10 single points on the same structures for 1099 steps of smaller fragments without spin. Its barriers differed from our DFT code's by a mean 0.004 eV (0.6% of their mean size), and by at most 0.03."], "outcome": "The top is a saddle that was converged on DFT's forces, with a negative curvature along its mode. DFT relaxations from its two sides gave the structures before and after it. Those could stop at 0.05 eV/Å, so either may be a shelf and no true minimum.", "top_above_the_reactants_eV": {"rev-vdW-DF2": 1.42, "r²SCAN+rVV10": 1.49, "optB88-vdW": 1.49, "RPBE": 1.58, "range": "0.16 eV, 11% of their mean size (0.07 eV without RPBE)"}, "reaction_energy_eV": {"rev-vdW-DF2": 0.48, "r²SCAN+rVV10": 0.28, "optB88-vdW": 0.4, "RPBE": 0.54, "range": "0.26 eV, 61% of their mean size (0.20 eV without RPBE)", "signs": "agree"}, "rates": {"about": "By transition-state theory, at kT/h over the highest in free energy of the top and the two sides, with no tunnelling, diffusion or count of equivalent paths. Where two fragments meet, a constant is per site, and is to be multiplied by both coverages. The adsorbate's atoms vibrate harmonically on a rigid slab, with imaginary modes and those under 50 cm⁻¹ raised to that, which understates the entropy of what is loosely bound.", "°C": [200, 300, 400], "forward": {"rev-vdW-DF2_zero_point_change_to_the_top_eV": -0.14, "rev-vdW-DF2_prefactor_over_the_top_at_300_°C_per_s": "4.2e+11", "log10_rate_constant_per_s": {"rev-vdW-DF2": [-2.0, 0.3, 2.0], "r²SCAN+rVV10": [-2.7, -0.2, 1.5], "optB88-vdW": [-2.8, -0.3, 1.5], "RPBE": [-3.7, -1.0, 0.8], "range": [1.7, 1.3, 1.2], "range_without_RPBE": [0.8, 0.6, 0.5]}}, "backward": {"rev-vdW-DF2_zero_point_change_to_the_top_eV": 0.03, "rev-vdW-DF2_prefactor_over_the_top_at_300_°C_per_s": "5.7e+12", "log10_rate_constant_per_s": {"rev-vdW-DF2": [2.5, 4.3, 5.5], "r²SCAN+rVV10": [-0.4, 1.9, 3.5], "optB88-vdW": [0.8, 2.9, 4.4], "RPBE": [1.4, 3.4, 4.8], "range": [2.9, 2.4, 2.0], "range_without_RPBE": [2.9, 2.4, 2.0]}}}, "in_rev-vdW-DF2": {"apart": {"Ti(NH3)F4*": "Ti to 1 N and 4 Ti; F to 1 Ti (×4)", "Ti(NH2)F4*": "Ti to 1 N and 4 Ti; F to 1 Ti (×3); N to 1 Ti", "H*": "H to 1 Ti"}, "along_the_path": {"before": {"eV_against_the_top_on_the_structures_mesh": -0.69, "parting_N6–H9_Å": 1.03, "bonded": "Ti to 1 N and 4 Ti; F to 1 Ti (×3); N to 1 Ti"}, "top": {"eV_against_the_top_on_the_structures_mesh": 0.0, "parting_N6–H9_Å": 1.4, "bonded": "Ti to 1 N and 4 Ti; F to 1 Ti (×3); N to 1 Ti; H to 1 N and 1 Ti"}, "after": {"eV_against_the_top_on_the_structures_mesh": -0.53, "parting_N6–H9_Å": 2.3, "bonded": "Ti to 1 N and 4 Ti; F to 1 Ti (×3); N to 1 Ti; H to 1 N"}}, "at_the_top": {"bonds_to_the_slab_Å": {"Ti1–N(s)": [2.08], "Ti1–Ti(s)": [3.0, 3.07, 3.08, 3.08], "F3–Ti(s)": [2.09], "F4–Ti(s)": [2.09], "F5–Ti(s)": [2.09], "N6–Ti(s)": [2.22], "H9–N(s)": [1.34], "H9–Ti(s)": [1.97]}, "own_bonds_Å": {"Ti1–F2": 1.82, "Ti1–F3": 1.95, "Ti1–F4": 1.96, "Ti1–F5": 1.95, "Ti1–N6": 2.31, "N6–H7": 1.03, "N6–H8": 1.03}, "bader_charge_e": -0.72, "bader_charges_e": {"Ti1": 2.17, "F2": -0.64, "F3": -0.72, "F4": -0.72, "F5": -0.72, "N6": -1.22, "H7": 0.37, "H8": 0.37, "H9": 0.4}, "work_function_eV": {"clean": 3.17, "with_it": 4.36}, "d_band_centre_of_the_bonded_atoms_when_clean_eV": 0.79, "largest_move_of_a_slab_atom_Å": 0.12, "wavenumbers_cm-1": "1438i 101 109 136 140 141 183 198 207 219 310 325 345 354 409 430 455 482 530 634 703 786 1273 1470 1536 3353 3435", "structure_Å": "Ti1 0.00 0.00 2.09; F2 -0.03 0.14 3.91; F3 1.90 0.41 2.01; F4 0.38 -1.92 2.04; F5 -1.91 -0.35 2.01; N6 -0.45 2.27 2.09; H7 0.33 2.58 2.67; H8 -1.29 2.25 2.67; H9 -0.67 3.37 1.24; Ti(s) -2.14 -0.49 -0.06; Ti(s) -0.39 1.98 -0.12; Ti(s) 2.17 0.36 -0.06; Ti(s) 0.42 -2.17 -0.03; N(s) 0.01 -0.07 0.02; N(s) -0.82 4.09 0.12"}}, "run_times": ["a search for a fragment's poses with the learned potential PET-MAD (105 atoms): 562 s on 16 vCPUs (AMD EPYC).", "a search for a step's saddles with the learned potential PET-MAD (105 atoms): 748 s on 16 vCPUs (AMD EPYC).", "rev-vdW-DF2 search for a saddle and its ends in our DFT code, with the learned potential PET-MAD choosing the steps (105 atoms): 588 s on 16 vCPUs (AMD EPYC).", "rev-vdW-DF2 relaxation of a slab in our DFT code (96 atoms): 72 s on 16 vCPUs (Intel Xeon).", "rev-vdW-DF2 single point on a slab in our DFT code, with a search for lower electronic states, 3 runs (96 to 105 atoms): 50 to 317 s each on 16 vCPUs (AMD EPYC, Intel Xeon).", "r²SCAN+rVV10 single point on a slab in our DFT code, with a search for lower electronic states, 2 runs (96 to 105 atoms): 131 to 259 s each on 16 vCPUs (AMD EPYC).", "optB88-vdW single point on a slab in our DFT code, with a search for lower electronic states, 2 runs (96 to 105 atoms): 105 to 181 s each on 16 vCPUs (Intel Xeon).", "RPBE single point on a slab in our DFT code, with a search for lower electronic states, 2 runs (96 to 105 atoms): 41 to 47 s each on 16 vCPUs (AMD EPYC, Intel Xeon).", "searches for saddles and their ends with a learned potential, and not DFT (105 atoms): 20 s on one shared H100.", "rev-vdW-DF2 force constants of an adsorbate by finite differences in our DFT code, 2 runs (105 atoms): 343 to 399 s each on 16 vCPUs (AMD EPYC)."]}